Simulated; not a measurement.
{"step": "Ti(N(CH3)2)3(Cp)* → Ti(CH3NCH2)(N(CH3)2)2(Cp)* + H*", "covered_by": "(Cp)*, 5 in the cell, or 2.8 a nm²", "abbreviations": {"Cp": "cyclopentadienyl, C5H5"}, "face": "C54-TiSi₂(111)", "about": "Part of a network of reactions for the thermal atomic layer deposition of TiSi2 on itself. The slab was cut from the crystal at rev-vdW-DF2's lattice (a = 4.805, b = 8.267, c = 8.541 Å), and is 6.9 Å thick, with its lowest 42% of atoms held and Si outermost. In rev-vdW-DF2 it had the lowest surface energy of 26 endings of 9 low-index faces that aren't polar, each in its smallest cell, at chemical potentials midway between those of the film's equilibria with its two neighbouring solids. In rev-vdW-DF2's tests of this slab with Cl, CO and an adatom, a finer k-mesh than the energies' moved an energy of adsorption by up to 0.01 eV (1.1%), a wider cell (where the site was the same) by 0.006 eV (0.5%), and more held layers by 0.04 eV (3.5%), where the percentages are of those energies' mean size. The film is taken to be this form of the crystal, though it may grow in another, or be amorphous.", "method": "Plane-wave PAW DFT in our DFT code. rev-vdW-DF2 made the structures and vibrations, from starts that learned potentials proposed, and r²SCAN+rVV10, optB88-vdW and RPBE are single points on those structures. optB88-vdW is close kin to rev-vdW-DF2, so their agreement shows little. RPBE has no dispersion, so it binds large fragments too weakly, to the slab and to each other. A star marks what is adsorbed. Energies are electronic, with no zero-point energy unless they say so. PET-MAD ran with D3 dispersion. The slab is Ti32Si64, with its lowest 40 atoms held, in a cell of 1.82 nm² by 27.5 Å, with a dipole correction. Its k-mesh is 2×2 shifted for structures and 2×2 shifted for energies, which are extrapolated from a Gaussian smearing of 0.2 eV. Each energy had a search for lower electronic states. rev-vdW-DF2's also tested for a magnet, and the other methods have spin only where it found one. In a bond or a structure the slab's atoms are marked (s) and the layer's (l), and z is from the slab's highest atom under the layer alone. Atoms count as bonded within 1.22 times the sum of their covalent radii plus 0.1 Å, and hollows of different stacking aren't told apart. Wavenumbers are with the slab held still, so by the reduced mass the stretch of a bond to one of its atoms is too low, by up to about half where that atom is much the lighter. The layer is held still too, so the stretch of a heavy atom's bond to one of its light atoms can be several times too low. The layer's copies are spectators, and whatever the equation names is added to them. Every structure has that same count, which stay whole on the slab but are arranged anew, and its energy is taken against the layer alone, as its own search arranged it, which needn't be the lowest way. What is added can squeeze the spectators into the rest of a small cell, which can cost more than on a wide face at this coverage. Only a metal atom that is added, bare or in a complex, may bond to spectators, and not if one of its ligands is their like. Any other bond to one counts as another species, and so as another step. Whether such a layer would form, or last at a process's temperature, isn't tested here. Each reactant and product is at its lowest found, in a cell of its own with the whole layer. But Ti(N(CH3)2)3(Cp)* was sought by landing the free molecule, so a lower form may lie behind a barrier. A path may pass through such a form, and the values still count from the given one.", "the_layer_alone_in_rev-vdW-DF2": {"copies_by_their_bonds": {"C to 1 Si": 5}}, "search": "The learned potential PET-MAD began 18 scans and 40 guesses with the bonds half made, tried tops in 64 further arrangements of the spectators, and refined the lowest. DFT tried 2 of its lowest paths, and a lower one may exist. Moves between sites, of the spectators too, are taken to be faster than the step.", "known_errors": ["Against 15 barriers of small molecules on Ru, Rh, Ir and NiAl, derived from measurements (three are those of functionals that match molecular beams, one of them RPBE), the mean absolute error was 0.41 eV (46% of the mean size) in rev-vdW-DF2, 0.50 (55%) in r²SCAN+rVV10, 0.35 (39%) in optB88-vdW and 0.16 (18%) in RPBE. On average rev-vdW-DF2 put the 7 from the gas 0.56 eV (77%) too low, the 5 splittings on the surface 0.29 eV (31%) too low and the 3 recombinations 0.28 eV (22%) too high. In rev-vdW-DF2, 29 differences between them of over 0.2 eV (0.87 on average) were 58% off, and 86% had the right sign. So rev-vdW-DF2 missed our pass mark (0.2 eV and 25%, with differences under 50% off and 85% right in sign). RPBE met it. Trends between faces are barely tested. No measured case had a halogen, a precursor or a large ligand, or was on Mo or a silicide.", "In all 26 whole reactions that were checked against tabulated enthalpies (of metal halides, carbonyls and RuO₄), all four methods put the way from the gaseous precursor to the film too far uphill, by a mean 1.6 to 1.9 eV a molecule (47% to 57% of the mean size). Their spread doesn't show this error, and how it's shared among the steps is unknown.", "That check is of clean faces. Among spectators only two values were checked, water's binding among O on Ru and CO's barrier to burning among O on Rh (with 0.44 of a layer, against the measured 0.5), and the mean absolute error was 0.18 eV (20% of the mean size) in rev-vdW-DF2, 0.33 (37%) in r²SCAN+rVV10, 0.18 (21%) in optB88-vdW and 0.27 (30%) in RPBE. These are too few for a pass.", "A lower arrangement may exist. A fragment that is no step's reactant has seldom had such a start.", "Of 161 random states and tops on covered faces, a search twice as long from another seed found one lower by over 0.1 eV for 29 (18%), by 1.12 eV at most, and only a higher one for 25. It found one for 1 of the 2 that had none.", "In 14 random cases with no spin in the narrower cells, VASP's r²SCAN+rVV10 gave the saddles' heights over their two ends within 0.008 eV of this program's on average (1.0% of their mean size), and 0.04 eV at worst."], "outcome": "The top is a saddle that was converged on DFT's forces, with a negative curvature along its mode. DFT relaxations from its two sides gave the structures before and after it. Those could stop at 0.05 eV/Å, so either may be a shelf and no true minimum.", "top_above_the_reactants_eV": {"covered": {"rev-vdW-DF2": 1.03, "r²SCAN+rVV10": 1.11, "optB88-vdW": 0.95, "RPBE": 1.7, "range": "0.75 eV, 63% of their mean size (0.16 eV without RPBE)"}, "clean": {"rev-vdW-DF2": 1.11, "r²SCAN+rVV10": 1.12, "optB88-vdW": 1.13, "RPBE": 1.3}}, "top_above_the_free_molecule_eV": {"covered": {"rev-vdW-DF2": 0.34, "r²SCAN+rVV10": 0.35, "optB88-vdW": 0.0, "RPBE": 2.21, "range": "2.21 eV, 305% of their mean size (0.35 eV without RPBE)", "signs": "too near zero to tell"}, "clean": {"rev-vdW-DF2": -0.13, "r²SCAN+rVV10": -0.24, "optB88-vdW": -0.25, "RPBE": 1.78}}, "rise_of_the_top_from_the_clean_face_eV": {"rev-vdW-DF2": 0.47, "r²SCAN+rVV10": 0.58, "optB88-vdW": 0.25, "RPBE": 0.43, "range": "0.33 eV, 76% of their mean size (0.33 eV without RPBE)", "signs": "agree"}, "rates": {"about": "By transition-state theory, at kT/h over the highest in free energy of the top and the two sides, with no tunnelling, diffusion or count of equivalent paths. Where two fragments meet, a constant is per site, and is to be multiplied by both coverages. The adsorbate's atoms vibrate harmonically on a rigid slab, with imaginary modes and those under 50 cm⁻¹ raised to that, which understates the entropy of what is loosely bound. They leave out the layer's own vibrations and the entropy of its arrangements. The products apart have no energy here, so no rise to them is counted.", "°C": [200, 300, 400], "forward": {"rev-vdW-DF2_zero_point_change_to_the_top_eV": -0.13, "rev-vdW-DF2_prefactor_over_the_top_at_300_°C_per_s": "2.0e+11", "log10_rate_constant_per_s": {"rev-vdW-DF2": [1.8, 3.5, 4.6], "r²SCAN+rVV10": [0.9, 2.7, 4.0], "optB88-vdW": [2.5, 4.1, 5.2], "RPBE": [-5.4, -2.5, -0.4], "range": [7.9, 6.6, 5.6], "range_without_RPBE": [1.6, 1.4, 1.2]}}, "from_the_gas": {"about": "Of an ideal gas that is trapped at every collision, and then either leaves or takes this step, on 15 sites a nm². It assumes a free way to where the path begins, which may be a ready hole in the layer, so the real chance may be orders of magnitude lower.", "collisions_per_site_and_s_at_10_Pa": [5200.0, 4700.0, 4300.0], "log10_chance_per_collision_if_the_way_in_is_free": {"rev-vdW-DF2": [-9.7, -9.1, -8.6], "r²SCAN+rVV10": [-9.8, -9.2, -8.7], "optB88-vdW": [-6.1, -6.1, -6.1], "RPBE": [-29.6, -25.5, -22.6], "range": [23.5, 19.4, 16.5], "range_without_RPBE": [3.7, 3.1, 2.6]}}}, "in_rev-vdW-DF2": {"apart": {"Ti(N(CH3)2)3(Cp)*": "it lies clear of the slab"}, "along_the_path": {"before": {"eV_against_the_top_on_the_structures_mesh": -0.58, "parting_C11–H12_Å": 1.13, "bonded": "no bond to the slab"}, "top": {"eV_against_the_top_on_the_structures_mesh": 0.0, "parting_C11–H12_Å": 1.71, "bonded": "H to 1 Ti"}, "after": {"eV_against_the_top_on_the_structures_mesh": -0.13, "parting_C11–H12_Å": 2.34, "bonded": "H to 1 Si and 1 Ti"}}, "at_the_top": {"bonds_to_the_slab_Å": {"H12–Ti(s)": [1.97]}, "own_bonds_Å": {"Ti1–N6": 1.92, "C2–N6": 1.46, "N6–C7": 1.45, "Ti1–N15": 2.08, "C11–N15": 1.32, "N15–C16": 1.46, "Ti1–N24": 1.91, "C20–N24": 1.45, "N24–C25": 1.46, "Ti1–C29": 2.35, "Ti1–C31": 2.36, "C29–C31": 1.42, "Ti1–C33": 2.38, "C31–C33": 1.42, "Ti1–C35": 2.42, "C33–C35": 1.43, "Ti1–C37": 2.39, "C29–C37": 1.42, "C35–C37": 1.41}, "bader_charge_e": 0.18, "bader_charges_e": {"Ti1": 1.89, "C2": 0.32, "N6": -1.1, "C7": 0.34, "C11": 0.54, "N15": -1.19, "C16": 0.31, "C20": 0.36, "N24": -1.09, "C25": 0.31, "C29": -0.16, "C31": -0.13, "C33": -0.14, "C35": -0.13, "C37": -0.14}, "work_function_eV": {"the_layer_alone": 4.34, "with_it": 3.49}, "wavenumbers_cm-1": "643i 37 48 55 62 64 78 79 94 109 114 124 137 164 168 173 182 203 206 224 232 240 243 264 274 286 305 325 341 368 373 410 412 526 552 561 571 599 603 695 793 813 825 831 834 895 897 917 922 942 959 1007 1015 1030 1036 1049 1055 1057 1059 1079 1100 1104 1107 1126 1131 1136 1216 1225 1237 1246 1258 1356 1366 1374 1382 1389 1393 1407 1413 1414 1415 1420 1421 1430 1431 1435 1439 1441 1443 1451 1459 1514 2858 2865 2869 2875 2882 2896 2902 2903 2917 2954 2956 2974 2990 3009 3030 3051 3086 3102 3115 3129 3136 3146", "to_the_nearest_spectators_Å": ["H14–H(l) 2.30", "H18–H(l) 2.52", "C37–H(l) 2.70"], "structure_Å": "Ti1 0.00 0.00 4.37; C2 2.82 0.33 3.54; H3 2.30 0.54 2.60; H4 3.58 -0.46 3.33; H5 3.37 1.25 3.84; N6 1.91 -0.11 4.58; C7 2.63 -0.40 5.81; H8 3.22 0.48 6.13; H9 1.94 -0.66 6.63; H10 3.33 -1.24 5.67; C11 0.39 -2.00 2.12; H12 0.31 -1.51 0.48; H13 1.44 -1.68 2.15; H14 0.18 -3.00 1.69; N15 -0.44 -1.51 3.01; C16 -1.79 -2.07 3.01; H17 -1.80 -3.10 2.61; H18 -2.46 -1.45 2.38; H19 -2.21 -2.07 4.03; C20 -1.80 -0.53 6.90; H21 -2.63 -1.26 6.80; H22 -1.41 -0.63 7.94; H23 -2.22 0.47 6.79; N24 -0.76 -0.79 5.93; C25 -0.21 -2.14 6.11; H26 0.22 -2.27 7.12; H27 0.58 -2.35 5.38; H28 -1.00 -2.90 5.97; C29 -0.17 1.84 2.92; H30 0.49 1.88 2.06; C31 0.09 2.36 4.21; H32 0.99 2.89 4.51; C33 -1.03 2.04 5.03; H34 -1.13 2.30 6.08; C35 -1.99 1.36 4.23; H36 -2.96 0.99 4.56; C37 -1.46 1.24 2.93; H38 -1.91 0.75 2.07; Ti(s) -0.04 -0.45 -1.13; H(l) 0.41 -5.21 2.25; H(l) -4.55 -2.85 2.30; H(l) -3.59 2.29 1.66"}}, "notes": ["Ti(N(CH3)2)3(Cp)* is bound differently on the clean face (N to 1 Si), so the two faces' values are of unlike states.", "In RPBE the reactant lies above the free molecule at this structure, so barriers and rates from that state mean little there."], "run_times": ["a search for a fragment's layers with the learned potential PET-MAD (216 atoms): 9,488 s on 16 vCPUs (AMD EPYC).", "anneals by molecular dynamics, and relaxations with a learned potential, and not DFT (146 atoms): 116 s on one shared H100.", "relaxations with a learned potential, and not DFT (146 atoms): 2 s on one shared H100.", "rev-vdW-DF2 relaxation of a slab in our DFT code, 4 runs (146 atoms): 328 to 700 s each on 16 vCPUs (AMD EPYC).", "rev-vdW-DF2 single point on a slab in our DFT code, with a search for lower electronic states, 4 runs (146 to 184 atoms): 39 to 496 s each on 16 vCPUs (AMD EPYC, Intel Xeon).", "a search for a fragment's poses with the learned potential PET-MAD (134 atoms): 1,696 s on 16 vCPUs (AMD EPYC).", "a search for a step's saddles with the learned potential PET-MAD, 2 runs (134 to 184 atoms): 1,994 to 2,337 s each on 16 vCPUs (AMD EPYC).", "a search for a fragment's poses among spectators with the learned potential PET-MAD (184 atoms): 1,998 s on 16 vCPUs (Intel Xeon).", "rev-vdW-DF2 search for a saddle and its ends in our DFT code, with the learned potential PET-MAD choosing the steps (184 atoms): 1,984 s on 16 vCPUs (AMD EPYC).", "r²SCAN+rVV10 single point on a slab in our DFT code, with a search for lower electronic states, 2 runs (146 to 184 atoms): 128 to 171 s each on 16 vCPUs (AMD EPYC).", "optB88-vdW single point on a slab in our DFT code, with a search for lower electronic states, 2 runs (146 to 184 atoms): 141 to 228 s each on 16 vCPUs (Intel Xeon).", "RPBE single point on a slab in our DFT code, with a search for lower electronic states, 2 runs (146 to 184 atoms): 31 to 47 s each on 16 vCPUs (AMD EPYC).", "rev-vdW-DF2 force constants of an adsorbate by finite differences in our DFT code, 7 runs (184 atoms): 1,468 to 3,529 s each on 16 vCPUs (AMD EPYC, Intel Xeon)."]}